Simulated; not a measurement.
{"formula": "La3YO6", "space_group": "Ia-3", "property": "surface energy and band edges", "of": {"face": "(1 1 1)", "termination": "3 O, with 3 O at 0.14 Å and 3 O at 0.40 Å beneath it as cut"}, "method": {"name": "r²SCAN on a slab, with HSE06 for the band edges that are marked so", "program": "dft", "known_error": "In our tests on ten faces, ionisation energies were on average 0.4 eV off in HSE06 and 0.8 in r²SCAN, and up to 1.1 and 1.7 too low (MgO), and seven faces' affinities 0.3 and 0.4 eV off on average, and up to 0.9 and 1.2; the surface energy is untested."}, "notes": ["The band edges are the crystal's own, and leave out the face's states in the gap.", "The cut breaks 8.3 La–O (2.41 to 2.46 Å) and 2.8 Y–O (2.33 Å) bonds per nm², for the two new faces together.", "The slab is bare and stoichiometric. A learned potential (PET-OMat) chose its cut and starting positions, from which r²SCAN relaxed it, with its middle held. A reconstruction may have been missed.", "The remaining notes are on the crystal's structure and ground state.", "The gap in r²SCAN is typically 20 to 30% too narrow, by our tests."], "values": {"surface_energy_J_per_m2": 0.78, "ionisation_energy_eV": 5.26, "electron_affinity_eV": 1.78, "ionisation_energy_hse06_eV": 5.94, "electron_affinity_hse06_eV": 1.41, "gap_at_face_eV": 3.15, "filled_surface_states_above_valence_top_eV": 0.33, "tensile_surface_stress_averaged_over_directions_N_per_m": 0.4, "outer_atoms_move_out_from_slab_middle_A": {"O": -0.13}}, "structure": {"cell": {"a": 11.192}, "sites": [["La", "24d", 0.2815, 0, 0.25], ["Y", "8a", 0, 0, 0], ["O", "48e", 0.0954, 0.1343, 0.6266]], "relaxed_in": "r²SCAN", "starting_structure": "an ordered model of a disordered alloy, made by putting other elements into a structure from the Materials Project or the Crystallography Open Database and relaxing it with the learned potential PET-OMat", "slab": {"atoms": 240, "thickness_A": 19.4, "surface_cell": {"a": 15.83, "b": 15.83, "gamma": 60.0}}}, "ground_state": {"method": "r²SCAN", "program": "dft", "energy_above_hull_meV_per_atom": 23, "magnetic_order": "none"}, "notes_on_the_results": {"notes": ["The remaining notes are on the crystal's structure and ground state.", "Another structure of this formula, one built by analogy in space group R-3, lies 20 meV per atom below the crystal."]}, "run_times": {"this_property": ["The learned potential PET-OMat, first guess at the structure, which DFT may not use (40 atoms): 22 s on 4 vCPUs (AMD EPYC).", "The learned potential PET-OMat, screening and relaxations of candidate slabs, 5 runs: from 10 s (at most 128 atoms) to 4.6 min (at most 200 atoms, 3 faces) on 16 vCPUs (AMD EPYC), summing to 14 min.", "r²SCAN relaxation in a fixed cell, 4 runs (4 k-points, cell with vacuum): from 45 s (80 atoms, 6 steps) to 4.8 min (240 atoms, 6 steps) on 16 vCPUs (AMD EPYC), summing to 8.9 min.", "r²SCAN single point, 11 runs: from 26 s (40 atoms, 27 k-points) to 6.7 min (240 atoms, 3 k-points, cell with vacuum) on 16 vCPUs (AMD EPYC), summing to 31 min.", "r²SCAN single point, 2 runs (40 atoms): 19 s (32 k-points) and 45 s (36 k-points) on 4 vCPUs (AMD EPYC).", "r²SCAN single point, 2 runs (240 atoms, 18 k-points, cell with vacuum): 28 to 31 min each on 32 vCPUs (Intel Xeon).", "r²SCAN single point with band energies, 2 runs (cell with vacuum): 5.3 min (240 atoms, 4 k-points, bands at 6 k-points) and 6.2 min (120 atoms, 9 k-points, bands at 14 k-points) on 16 vCPUs (AMD EPYC).", "r²SCAN single point with band energies, 2 runs (40 atoms, bands at 1 k-point): 13 s (2×2×2 k-mesh) and 15 s (3×3×3 k-mesh) on 4 vCPUs (AMD EPYC).", "HSE06 single point (40 atoms, 2×2×2 k-mesh): 13 s on 16 vCPUs (AMD EPYC).", "HSE06 single point, 2 runs (cell with vacuum): 34 min (160 atoms, 1 k-point) and 50 min (80 atoms, 4 k-points) on 32 vCPUs.", "Together these used 94 vCPU-hours.", "These runs were for 4 cuts of its faces together."]}}